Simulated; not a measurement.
{"formula": "In2Se3", "space_group": "P6_1", "property": "infrared spectrum", "method": {"name": "r²SCAN+rVV10, from the harmonic vibrations at Γ and the Born charges, with the response to a field in r²SCAN", "program": "dft", "known_error": "In our tests of r²SCAN on 200 measured infrared and Raman lines of 41 crystals, half of the frequencies were within 1.6% and nine in ten within 7%, soft ones worst, but no intensity was compared with a measurement."}, "notes": ["By symmetry, the optical modes are 15E2, seen in Raman spectra alone; 14A + 14E1, seen in both Raman and infrared spectra; and 15B, seen in neither.", "Only a few kinds of bond are examined in naming a mode's motion, so it may also stretch others.", "The lines are at their harmonic, transverse frequencies. Stability away from Γ wasn't calculated. Intensities are areas, averaged over directions and for a mole of the formula as it's written. A relative one has the largest as 100, and is null where symmetry forbids the line. Brackets give the direction of the field that is absorbed. Only the main shares of the kinetic energy are given.", "The remaining notes are on the crystal's structure and ground state.", "The gap in r²SCAN+rVV10 is typically 20 to 30% too narrow, by our tests."], "values": {"infrared_active_lines": 28, "strongest_line_cm-1": 209, "its_intensity_km_per_mol": 219, "total_intensity_km_per_mol": 945, "highest_polar_longitudinal_frequency_cm-1": 241, "lines": [{"frequency_cm-1": 23, "symmetry": "A (∥ c)", "relative_intensity": 0, "raman_active": true, "kinetic_energy": "Se 54%, In 46%"}, {"frequency_cm-1": 26, "symmetry": "E2", "relative_intensity": null, "raman_active": true, "kinetic_energy": "In 53%, Se 47%"}, {"frequency_cm-1": 28, "symmetry": "A (∥ c)", "relative_intensity": 0, "raman_active": true, "kinetic_energy": "Se 52%, In 48%"}, {"frequency_cm-1": 35, "symmetry": "B", "relative_intensity": null, "raman_active": false, "kinetic_energy": "In 64%, Se 36%"}, {"frequency_cm-1": 36, "symmetry": "E1 (⊥ c)", "relative_intensity": 0, "raman_active": true, "kinetic_energy": "In 50%, Se 50%"}, {"frequency_cm-1": 44, "symmetry": "E2", "relative_intensity": null, "raman_active": true, "kinetic_energy": "In 64%, Se 36%"}, {"frequency_cm-1": 47, "symmetry": "E1 (⊥ c)", "relative_intensity": 0, "raman_active": true, "kinetic_energy": "In 56%, Se 44%"}, {"frequency_cm-1": 52, "symmetry": "B", "relative_intensity": null, "raman_active": false, "kinetic_energy": "In 64%, Se 36%"}, {"frequency_cm-1": 54, "symmetry": "A (∥ c)", "relative_intensity": 2, "raman_active": true, "kinetic_energy": "In 71%, Se 29%"}, {"frequency_cm-1": 63, "symmetry": "B", "relative_intensity": null, "raman_active": false, "kinetic_energy": "In 73%, Se 27%"}, {"frequency_cm-1": 63, "symmetry": "E2", "relative_intensity": null, "raman_active": true, "kinetic_energy": "In 62%, Se 38%"}, {"frequency_cm-1": 66, "symmetry": "E1 (⊥ c)", "relative_intensity": 0, "raman_active": true, "kinetic_energy": "In 70%, Se 30%"}, {"frequency_cm-1": 67, "symmetry": "A (∥ c)", "relative_intensity": 8, "raman_active": true, "kinetic_energy": "In 53%, Se 47%"}, {"frequency_cm-1": 69, "symmetry": "B", "relative_intensity": null, "raman_active": false, "kinetic_energy": "In 57%, Se 43%"}, {"frequency_cm-1": 73, "symmetry": "E2", "relative_intensity": null, "raman_active": true, "kinetic_energy": "In 57%, Se 43%"}, {"frequency_cm-1": 75, "symmetry": "B", "relative_intensity": null, "raman_active": false, "kinetic_energy": "Se 62%, In 38%"}, {"frequency_cm-1": 78, "symmetry": "E1 (⊥ c)", "relative_intensity": 0, "raman_active": true, "kinetic_energy": "In 51%, Se 49%"}, {"frequency_cm-1": 81, "symmetry": "E2", "relative_intensity": null, "raman_active": true, "kinetic_energy": "In 57%, Se 43%"}, {"frequency_cm-1": 83, "symmetry": "A (∥ c)", "relative_intensity": 42, "raman_active": true, "kinetic_energy": "Se 77%, In 23%", "motion": "stretches In–Se"}, {"frequency_cm-1": 92, "symmetry": "E1 (⊥ c)", "relative_intensity": 2, "raman_active": true, "kinetic_energy": "Se 55%, In 45%"}, {"frequency_cm-1": 95, "symmetry": "E2", "relative_intensity": null, "raman_active": true, "kinetic_energy": "In 51%, Se 49%"}, {"frequency_cm-1": 98, "symmetry": "A (∥ c)", "relative_intensity": 23, "raman_active": true, "kinetic_energy": "Se 73%, In 27%"}, {"frequency_cm-1": 99, "symmetry": "B", "relative_intensity": null, "raman_active": false, "kinetic_energy": "In 55%, Se 45%"}, {"frequency_cm-1": 106, "symmetry": "E1 (⊥ c)", "relative_intensity": 0, "raman_active": true, "kinetic_energy": "Se 77%, In 23%"}, {"frequency_cm-1": 108, "symmetry": "A (∥ c)", "relative_intensity": 40, "raman_active": true, "kinetic_energy": "In 63%, Se 37%"}, {"frequency_cm-1": 109, "symmetry": "B", "relative_intensity": null, "raman_active": false, "kinetic_energy": "Se 95%"}, {"frequency_cm-1": 117, "symmetry": "E2", "relative_intensity": null, "raman_active": true, "kinetic_energy": "Se 77%, In 23%"}, {"frequency_cm-1": 128, "symmetry": "E2", "relative_intensity": null, "raman_active": true, "kinetic_energy": "Se 86%", "motion": "stretches In–Se"}, {"frequency_cm-1": 130, "symmetry": "E1 (⊥ c)", "relative_intensity": 1, "raman_active": true, "kinetic_energy": "Se 67%, In 33%", "motion": "stretches In–Se"}, {"frequency_cm-1": 138, "symmetry": "B", "relative_intensity": null, "raman_active": false, "kinetic_energy": "Se 83%, In 17%", "motion": "stretches In–Se"}, {"frequency_cm-1": 147, "symmetry": "A (∥ c)", "relative_intensity": 10, "raman_active": true, "kinetic_energy": "Se 95%"}, {"frequency_cm-1": 149, "symmetry": "E1 (⊥ c)", "relative_intensity": 2, "raman_active": true, "kinetic_energy": "Se 94%"}, {"frequency_cm-1": 151, "symmetry": "E2", "relative_intensity": null, "raman_active": true, "kinetic_energy": "Se 96%"}, {"frequency_cm-1": 157, "symmetry": "B", "relative_intensity": null, "raman_active": false, "kinetic_energy": "Se 92%"}, {"frequency_cm-1": 177, "symmetry": "E2", "relative_intensity": null, "raman_active": true, "kinetic_energy": "Se 81%, In 19%", "motion": "stretches In–Se"}, {"frequency_cm-1": 178, "symmetry": "E1 (⊥ c)", "relative_intensity": 23, "raman_active": true, "kinetic_energy": "Se 87%", "motion": "stretches In–Se"}, {"frequency_cm-1": 178, "symmetry": "A (∥ c)", "relative_intensity": 10, "raman_active": true, "kinetic_energy": "Se 82%, In 18%", "motion": "stretches In–Se"}, {"frequency_cm-1": 181, "symmetry": "B", "relative_intensity": null, "raman_active": false, "kinetic_energy": "Se 75%, In 25%", "motion": "stretches In–Se"}, {"frequency_cm-1": 186, "symmetry": "A (∥ c)", "relative_intensity": 21, "raman_active": true, "kinetic_energy": "Se 79%, In 21%", "motion": "stretches In–Se"}, {"frequency_cm-1": 194, "symmetry": "B", "relative_intensity": null, "raman_active": false, "kinetic_energy": "Se 79%, In 21%", "motion": "stretches In–Se"}, {"frequency_cm-1": 196, "symmetry": "E2", "relative_intensity": null, "raman_active": true, "kinetic_energy": "Se 61%, In 39%", "motion": "stretches In–Se"}, {"frequency_cm-1": 196, "symmetry": "E1 (⊥ c)", "relative_intensity": 32, "raman_active": true, "kinetic_energy": "Se 56%, In 44%", "motion": "stretches In–Se"}, {"frequency_cm-1": 198, "symmetry": "B", "relative_intensity": null, "raman_active": false, "kinetic_energy": "In 51%, Se 49%", "motion": "stretches In–Se"}, {"frequency_cm-1": 199, "symmetry": "A (∥ c)", "relative_intensity": 7, "raman_active": true, "kinetic_energy": "Se 52%, In 48%", "motion": "stretches In–Se"}, {"frequency_cm-1": 200, "symmetry": "E2", "relative_intensity": null, "raman_active": true, "kinetic_energy": "Se 66%, In 34%", "motion": "stretches In–Se"}, {"frequency_cm-1": 202, "symmetry": "E1 (⊥ c)", "relative_intensity": 47, "raman_active": true, "kinetic_energy": "Se 62%, In 38%", "motion": "stretches In–Se"}, {"frequency_cm-1": 206, "symmetry": "E2", "relative_intensity": null, "raman_active": true, "kinetic_energy": "Se 57%, In 43%", "motion": "stretches In–Se"}, {"frequency_cm-1": 206, "symmetry": "B", "relative_intensity": null, "raman_active": false, "kinetic_energy": "Se 60%, In 40%", "motion": "stretches In–Se"}, {"frequency_cm-1": 207, "symmetry": "A (∥ c)", "relative_intensity": 0, "raman_active": true, "kinetic_energy": "In 50%, Se 50%", "motion": "stretches In–Se"}, {"frequency_cm-1": 209, "symmetry": "E1 (⊥ c)", "relative_intensity": 100, "raman_active": true, "kinetic_energy": "Se 58%, In 42%", "motion": "stretches In–Se"}, {"frequency_cm-1": 214, "symmetry": "A (∥ c)", "relative_intensity": 3, "raman_active": true, "kinetic_energy": "Se 63%, In 37%", "motion": "stretches In–Se"}, {"frequency_cm-1": 215, "symmetry": "E1 (⊥ c)", "relative_intensity": 32, "raman_active": true, "kinetic_energy": "Se 64%, In 36%", "motion": "stretches In–Se"}, {"frequency_cm-1": 216, "symmetry": "E2", "relative_intensity": null, "raman_active": true, "kinetic_energy": "Se 61%, In 39%", "motion": "stretches In–Se"}, {"frequency_cm-1": 217, "symmetry": "B", "relative_intensity": null, "raman_active": false, "kinetic_energy": "Se 54%, In 46%", "motion": "stretches In–Se"}, {"frequency_cm-1": 226, "symmetry": "B", "relative_intensity": null, "raman_active": false, "kinetic_energy": "Se 64%, In 36%", "motion": "stretches In–Se"}, {"frequency_cm-1": 227, "symmetry": "A (∥ c)", "relative_intensity": 6, "raman_active": true, "kinetic_energy": "Se 61%, In 39%", "motion": "stretches In–Se"}, {"frequency_cm-1": 227, "symmetry": "E2", "relative_intensity": null, "raman_active": true, "kinetic_energy": "Se 61%, In 39%", "motion": "stretches In–Se"}, {"frequency_cm-1": 229, "symmetry": "E1 (⊥ c)", "relative_intensity": 18, "raman_active": true, "kinetic_energy": "Se 58%, In 42%", "motion": "stretches In–Se"}]}, "structure": {"cell": {"a": 7.192, "c": 19.346}, "sites": [["In", "6a", 0.0096, 0.3109, 0], ["In", "6a", 0.0167, 0.6717, 0.1389], ["Se", "6a", 0.0305, 0.6643, 0.3514], ["Se", "6a", 0.0418, 0.6946, 0.0029], ["Se", "6a", 0.0748, 0.346, 0.1462]], "relaxed_in": "r²SCAN+rVV10", "starting_structure": "a measured one from the Crystallography Open Database"}, "ground_state": {"method": "r²SCAN+rVV10", "program": "dft", "energy_above_hull_meV_per_atom": 0, "magnetic_order": "none"}, "notes_on_the_results": {"notes": ["The Born charges, as means over directions and each element's atoms, are 2.93 for In and −1.95 for Se. A line's dipole needn't follow from the mean Born charges, since their principal values run from 2.21 to 3.99 for In and from −2.72 to −0.96 for Se."]}, "run_times": {"this_property": ["r²SCAN+rVV10 finite-difference Γ-point phonons with their ground state (30 atoms, 32 k-points): 9.2 min on 16 vCPUs (AMD EPYC).", "r²SCAN DFPT permittivity and Born charges with their ground state (30 atoms, 32 k-points, further k-points of its own for the field's response): 3.5 min on 16 vCPUs (AMD EPYC).", "Together these used 3.4 vCPU-hours."]}}